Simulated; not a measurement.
{"subject": "A step of wet etching: the Si–C bond of Si(OH)₂F–CH₃, attacked in water by H₂O₂ with F⁻, as an oxidant, with 3 further water molecules", "context": "The cluster is a free molecule that stands for one site of a low-k organosilicate, with no lattice to hold it. The etchant is met in buffered HF with H₂O₂. Clusters and etchants are crossed systematically, so this needn't be a workable etch, and one step's rate isn't a film's etch rate.", "cluster_smiles": "O[Si:1](O)(F)[CH3:2]", "etchant_smiles": "[OH:3][OH:4].[F-]", "numbered_atoms": "1 is the centre, 2 leaves it, and 3 or an atom like it attacks, and parts from 4. Protons on N, O, S and halogens are free to move, so the names are of the starting forms.", "total_charge": -1, "method": {"search": "A learned potential (OrbMol-v2), with a correction for the solvent that we fitted to DFT, searched at random for the complexes, intermediates and saddles, with protons passing directly or by way of the other molecules. It kept only paths on which the named etchant breaks the named bond, though a water may bind the centre too, and which leave the cluster's other bonds whole. So an attack by another of the molecules, on another bond or on a capping group may be faster. Most of that search ran on a quicker network that we taught to copy the potential, which then refined the lowest. All structures are closed shells, so no path by way of radicals, or of the solid's own electrons and holes, was searched.", "structures_and_vibrations": "B3LYP-D4 in PySCF, in a C-PCM continuum of water with SMD's radii (but at least 2 Å for metals), then converged the lowest candidates, followed each saddle downhill to both its ends by relaxations in short steps, and gave the vibrations, by differences of its forces. Its basis is def2-SVP on H to F, and def2-TZVP on heavier atoms without the main groups' f functions, with diffuse functions on N, chalcogens and halogens. Every structure, vibration and energy here is from DFT or beyond. ", "energies": "Final energies are single points by PySCF, in the def2-TZVPD basis with density fitting, in SMD's continuum of water at 25 °C, with SMD18's radii for Br and I and at least 2 Å for each metal. Elements past Kr have def2's scalar-relativistic core potentials, and there is no other relativity, no spin–orbit coupling and no counterpoise correction. The second continuum is C-PCM, with 1.2 times the van der Waals radii (1.32 Å for H, and at least 2.4 Å for metals) and no surface tensions. The values in a vacuum are on the same structures. There most ions with two or more negative charges don't bind their last electrons, which only the basis holds in. CCSD(T) is a composite estimate of its basis limit in a vacuum, with ωB97M-V's solvation energy added: Hartree–Fock in quadruple zeta, MP2's correlation extrapolated from triple and quadruple zeta (both by PySCF), and Psi4's DLPNO-CCSD(T) less its local MP2 in triple zeta, with its normal cut-offs, but for a tight one on pairs and looser ones on triples. The bases are jun-cc-pV(n+d)Z for H, B to F and Al to Cl, cc-pwCVnZ for the d block, and aug-cc-pwCVnZ less its highest diffuse shell for the heavier p block, with core potentials from Cu on. The d block's outer cores and the heavier p block's d shells are correlated, and other cores are frozen. On 14 small reactions of ours, the local approximation was 0.014 eV (0.6% of their mean size) from canonical CCSD(T) on average, and at most 0.04 eV (3%), and bound every complex a little too weakly.", "charges_and_bond_orders": "Charges, Wiberg's bond orders (both in intrinsic atomic orbitals) and frontier levels are ωB97M-V's in SMD. Atoms are numbered by their lines in that point's own structure, and angles are in degrees.", "free_energies": "A free energy adds to each method's energy the zero-point and thermal terms of a rigid rotor and harmonic oscillator, with Grimme's free-rotor entropy for soft modes, at 1 mol/L. Each state is the lowest arrangement that was found for it, with no symmetry number or entropy of conformers, so values are for one bond. Changes of conformer and of hydrogen bonds, the moves of protons away from an intermediate's centre or within the reactants' and products' complexes, and a metal's uptake of water are all taken to be fast.", "barriers_and_rates": "The barrier is the largest rise in free energy along the path, from the separate reactants, their complex, or any intermediate that is reached before that rise's top. B3LYP-D4, with estimated thermal terms, judges which minima off the path are so reached. But where such a minimum seemed deep enough to raise the barrier, and its way in lay within about 30 kJ/mol of that top, ωB97M-V at 25 °C settles it for all methods. Every method's barrier is along the path that is lowest by ωB97M-V, which needn't be its own lowest. Rates are Eyring's, with no tunnelling or recrossing. The continuum is that of pure water at 25 °C at every temperature, which is a rough stand-in for a hot or concentrated bath, and its own entropy is counted in the energy. Bringing molecules together costs a gas's entropy here, so a barrier from the separate reactants probably grows too fast with temperature, by roughly 15 kJ/mol in 100 K, and these rates give no reliable activation energy."}, "known_errors": "These calculations missed their check against measurements, in every method. On 31 measured rates of molecules in water, ωB97M-V's barriers are 13 kJ/mol (17%) off on average, which is over a hundredfold in rate. It orders 49 of 53 clearly different pairs of molecules' rates rightly, but its differences are about as far off as the measured ones are large. Against 19 etch rates of Si, Ge and their compounds, each taken as one site's barrier, it's 27 kJ/mol (30%) off, and orders only 16 of 21 clear pairs rightly, so it doesn't predict selectivities. Its 22 activation energies are 30 kJ/mol (51%) too low on average. No molecule tested an oxidation, fluoride's attack on Si, or any bond of Si or Ge but Si–O, and nothing tested HfO₂, ZrO₂, a low-k film or any III–V compound but AlN. In our oxidations by peroxides, ωB97M-V is on average 14 kJ/mol (about 12% of the barrier) above CCSD(T) at 100 highest saddles whose O–O is over 1.7 Å, by up to 49, but on average level with it at 292 shorter ones. So a barrier with a long O–O is probably too high, and its choice between two mechanisms with unlike O–O lengths is unreliable. The products' complex is the lowest oxidised form that was found, which may lie further steps beyond the last saddle. In our own tests, three new searches in place of the one, with an earlier and less thorough way of following them up, moved 102 barriers by 4 kJ/mol (6%) on average, 13 of them by over 10, and by at most 26. Converging and vibrating the structures again in a triple-zeta basis on every atom moved 21 smaller cases' barriers by 1.2 kJ/mol (1.4%) on average, and by at most 4. The forces leave out the grid's response. Adding it, on a finer grid, moved 34 structures' free energies by 0.3 kJ/mol on average (0.4% of a typical barrier), and by at most 3.", "separate_reactants": {"about": "The zero of every level is the cluster alone at 1 mol/L, and the etchant together with its waters at 1 mol/L, each in the continuum. That leaves out the coming together of F⁻ and H₂O₂ from a dilute bath, whose free energy is −6 kJ/mol by ωB97M-V at 1 mol/L, from three waters round each. The etchant's waters are arranged as in a further search, for forms with fewer hydrogen bonds, whose softer vibrations lower the free energy. ", "cluster": {"centre": "Si2", "centre's_charge": 1.91, "centre's_neighbours": [{"atoms": "Si2–C1", "group": "CH₃, which leaves", "length_ang": 1.829, "bond_order": 0.83, "charge": -0.95}, {"atoms": "Si2–O3", "group": "OH", "length_ang": 1.637, "bond_order": 0.77, "charge": -0.91, "hydrogen_bonds_accepted": 0, "angle_from_the_leaving_atom": 110}, {"atoms": "Si2–O4", "group": "OH", "length_ang": 1.637, "bond_order": 0.77, "charge": -0.91, "hydrogen_bonds_accepted": 0, "angle_from_the_leaving_atom": 110}, {"atoms": "Si2–F5", "group": "F", "length_ang": 1.627, "bond_order": 0.61, "charge": -0.6, "hydrogen_bonds_accepted": 0, "angle_from_the_leaving_atom": 110}], "highest_filled_eV": -11.756, "lowest_empty_eV": 0.713}, "etchant_with_its_waters": {"molecules": "H₂O₂ + F⁻ + 3 H₂O", "highest_filled_eV": -10.671, "imaginary_modes_counted_as_real_per_cm": ["10i"]}}, "mechanism": "oxidation in several steps", "lowest_path_found": [{"point": "the reactants' complex", "molecules": "SiCH₅O₂F + H₂O₂ + F⁻ + 3 H₂O", "free_energy_at_25_C_kJ_per_mol": {"ωB97M-V": 22.1, "PBE0-D3(BJ)": 13.0, "r²SCAN-D4": 7.9, "LC-ωPBE-D3(BJ)": 26.1, "CCSD(T)": 26.4, "ωB97M-V in C-PCM": 12.4}, "energy_without_thermal_terms_by_ωB97M-V_kJ_per_mol": -63.6, "centre": "Si2", "centre's_charge": 1.89, "centre's_neighbours": [{"atoms": "Si2–C5", "group": "CH₃, which leaves", "length_ang": 1.839, "bond_order": 0.81, "charge": -0.95}, {"atoms": "Si2–O1", "group": "OH", "length_ang": 1.622, "bond_order": 0.82, "charge": -0.95, "hydrogen_bonds_accepted": 0, "angle_from_the_leaving_atom": 110}, {"atoms": "Si2–O3", "group": "OH", "length_ang": 1.639, "bond_order": 0.75, "charge": -0.92, "hydrogen_bonds_accepted": 1, "angle_from_the_leaving_atom": 114}, {"atoms": "Si2–F4", "group": "F", "length_ang": 1.63, "bond_order": 0.6, "charge": -0.6, "hydrogen_bonds_accepted": 0, "angle_from_the_leaving_atom": 108}]}, {"point": "saddle 1", "what": "Between the two ends of its descents, Si2–O6 forms, H21 moves from O10 to F8 and H22 moves from O6 to O10.", "unstable_mode_per_cm": "543i", "that_mode_mostly_changes": ["O10–H22", "O6–H22"], "free_energy_at_25_C_kJ_per_mol": {"ωB97M-V": 78.0, "PBE0-D3(BJ)": 71.0, "r²SCAN-D4": 61.0, "LC-ωPBE-D3(BJ)": 79.8, "CCSD(T)": 86.6, "ωB97M-V in C-PCM": 68.6}, "energy_without_thermal_terms_by_ωB97M-V_kJ_per_mol": -1.9, "centre": "Si2", "centre's_charge": 1.84, "centre's_neighbours": [{"atoms": "Si2–C5", "group": "CH₃, which leaves", "length_ang": 1.861, "bond_order": 0.77, "charge": -0.94}, {"atoms": "Si2–O1", "group": "OH", "length_ang": 1.666, "bond_order": 0.74, "charge": -0.92, "hydrogen_bonds_accepted": 0, "angle_from_the_leaving_atom": 119}, {"atoms": "Si2–O3", "group": "OH", "length_ang": 1.687, "bond_order": 0.68, "charge": -0.89, "hydrogen_bonds_accepted": 1, "angle_from_the_leaving_atom": 117}, {"atoms": "Si2–F4", "group": "F", "length_ang": 1.699, "bond_order": 0.51, "charge": -0.65, "hydrogen_bonds_accepted": 0, "angle_from_the_leaving_atom": 99}, {"atoms": "Si2–O6", "group": "OH(O)", "length_ang": 2.028, "bond_order": 0.33, "charge": -0.45, "hydrogen_bonds_accepted": 0, "angle_from_the_leaving_atom": 91}], "other_changing_bonds": [{"atoms": "O6–H22", "length_ang": 1.196, "bond_order": 0.43}, {"atoms": "F8–H21", "length_ang": 1.406, "bond_order": 0.22}, {"atoms": "O10–H21", "length_ang": 1.042, "bond_order": 0.63}, {"atoms": "O10–H22", "length_ang": 1.22, "bond_order": 0.41}]}, {"point": "intermediate 1", "what": "an adduct", "molecules": "SiCH₆O₄F⁻ + HF + 3 H₂O", "free_energy_at_25_C_kJ_per_mol": {"ωB97M-V": 71.8, "PBE0-D3(BJ)": 69.1, "r²SCAN-D4": 57.6, "LC-ωPBE-D3(BJ)": 78.2, "CCSD(T)": 76.9, "ωB97M-V in C-PCM": 64.4}, "energy_without_thermal_terms_by_ωB97M-V_kJ_per_mol": -11.9, "centre": "Si2", "centre's_charge": 1.81, "centre's_neighbours": [{"atoms": "Si2–C5", "group": "CH₃, which leaves", "length_ang": 1.872, "bond_order": 0.76, "charge": -0.93}, {"atoms": "Si2–O1", "group": "OH", "length_ang": 1.677, "bond_order": 0.73, "charge": -0.93, "hydrogen_bonds_accepted": 0, "angle_from_the_leaving_atom": 120}, {"atoms": "Si2–O3", "group": "OH", "length_ang": 1.707, "bond_order": 0.65, "charge": -0.89, "hydrogen_bonds_accepted": 1, "angle_from_the_leaving_atom": 120}, {"atoms": "Si2–F4", "group": "F", "length_ang": 1.726, "bond_order": 0.47, "charge": -0.67, "hydrogen_bonds_accepted": 0, "angle_from_the_leaving_atom": 93}, {"atoms": "Si2–O6", "group": "O(O)", "length_ang": 1.891, "bond_order": 0.44, "charge": -0.55, "hydrogen_bonds_accepted": 1, "angle_from_the_leaving_atom": 95}]}, {"point": "saddle 2", "what": "Between the two ends of its descents, C5–O7 forms, Si2–C5 breaks, O6–O7 breaks and H17 moves from F8 to O6.", "unstable_mode_per_cm": "567i", "that_mode_mostly_changes": ["O6–O7", "C5–O7"], "free_energy_at_25_C_kJ_per_mol": {"ωB97M-V": 160.0, "PBE0-D3(BJ)": 142.0, "r²SCAN-D4": 100.7, "LC-ωPBE-D3(BJ)": 188.8, "CCSD(T)": 155.0, "ωB97M-V in C-PCM": 151.4}, "energy_without_thermal_terms_by_ωB97M-V_kJ_per_mol": 80.3, "centre": "Si2", "centre's_charge": 1.88, "centre's_neighbours": [{"atoms": "Si2–C5", "group": "CH₃, which leaves", "length_ang": 2.003, "bond_order": 0.52, "charge": -0.8}, {"atoms": "Si2–O1", "group": "OH", "length_ang": 1.678, "bond_order": 0.71, "charge": -0.92, "hydrogen_bonds_accepted": 0, "angle_from_the_leaving_atom": 127}, {"atoms": "Si2–O3", "group": "OH", "length_ang": 1.657, "bond_order": 0.74, "charge": -0.95, "hydrogen_bonds_accepted": 0, "angle_from_the_leaving_atom": 118}, {"atoms": "Si2–F4", "group": "F", "length_ang": 1.684, "bond_order": 0.51, "charge": -0.64, "hydrogen_bonds_accepted": 0, "angle_from_the_leaving_atom": 89}, {"atoms": "Si2–O7", "group": "O(O)", "length_ang": 1.732, "bond_order": 0.55, "charge": -0.53, "hydrogen_bonds_accepted": 0, "angle_from_the_leaving_atom": 70}], "other_changing_bonds": [{"atoms": "C5–O7", "length_ang": 2.166, "bond_order": 0.3}, {"atoms": "O6–O7", "length_ang": 1.761, "bond_order": 0.6}, {"atoms": "O6–H17", "length_ang": 1.041, "bond_order": 0.62}, {"atoms": "F8–H17", "length_ang": 1.414, "bond_order": 0.21}]}, {"point": "the products' complex", "molecules": "SiCH₅O₃F + F⁻ + 4 H₂O", "free_energy_at_25_C_kJ_per_mol": {"ωB97M-V": -306.9, "PBE0-D3(BJ)": -310.4, "r²SCAN-D4": -316.4, "LC-ωPBE-D3(BJ)": -301.9, "CCSD(T)": -312.8, "ωB97M-V in C-PCM": -319.5}, "energy_without_thermal_terms_by_ωB97M-V_kJ_per_mol": -395.9, "centre": "Si2", "centre's_charge": 1.99, "centre's_neighbours": [{"atoms": "Si2–C5", "group": "CH₃(O), which leaves", "length_ang": 2.726, "bond_order": 0, "charge": -0.22}, {"atoms": "Si2–O1", "group": "OH", "length_ang": 1.613, "bond_order": 0.8, "charge": -0.95, "hydrogen_bonds_accepted": 0}, {"atoms": "Si2–O3", "group": "OH", "length_ang": 1.611, "bond_order": 0.81, "charge": -0.96, "hydrogen_bonds_accepted": 0}, {"atoms": "Si2–F4", "group": "F", "length_ang": 1.613, "bond_order": 0.61, "charge": -0.59, "hydrogen_bonds_accepted": 0}, {"atoms": "Si2–O7", "group": "O(C)", "length_ang": 1.64, "bond_order": 0.7, "charge": -0.76, "hydrogen_bonds_accepted": 1}]}], "barrier": {"at_25_C_kJ_per_mol": {"ωB97M-V": 160.0, "PBE0-D3(BJ)": 142.0, "r²SCAN-D4": 100.7, "LC-ωPBE-D3(BJ)": 188.8, "CCSD(T)": 155.0, "ωB97M-V in C-PCM": 151.4}, "range_over_the_methods_kJ_per_mol": 88.1, "that_range_as_percent_of_ωB97M-V's_barrier": 55, "by_ωB97M-V_it_runs": "from the separate reactants to saddle 2", "its_parts_by_ωB97M-V_kJ_per_mol": {"energy_in_a_vacuum": 44.5, "the_continuum": 35.8, "zero_point_energy": 12.7, "thermal_enthalpy": -9.0, "minus_T_times_entropy": 76.0}, "the_same_rise_by_the_structures'_B3LYP-D4_kJ_per_mol": 135.8}, "rates": [{"celsius": 25, "barrier_by_ωB97M-V_kJ_per_mol": 160.0, "log10_of_the_rate_per_second_with_1_mol_per_L_of_etchant_with_its_parts_together": {"ωB97M-V": -15.2, "PBE0-D3(BJ)": -12.1, "r²SCAN-D4": -4.8, "LC-ωPBE-D3(BJ)": -20.3, "CCSD(T)": -14.4, "ωB97M-V in C-PCM": -13.7}}, {"celsius": 80, "barrier_by_ωB97M-V_kJ_per_mol": 173.4, "log10_of_the_rate_per_second_with_1_mol_per_L_of_etchant_with_its_parts_together": {"ωB97M-V": -12.8, "PBE0-D3(BJ)": -10.1, "r²SCAN-D4": -4.0, "LC-ωPBE-D3(BJ)": -17.0, "CCSD(T)": -12.0, "ωB97M-V in C-PCM": -11.5}}], "net_reaction": {"about": "That bond's reaction with the neutral reagent, between separate molecules in the continuum with no explicit water, each at 1 mol/L but for water, which is pure. The path's own products may differ from these, as by taking up water. Against eight measured equilibria, ωB97M-V's net reactions are 28 kJ/mol (109%) too favourable for the four in which HF replaces a borate's OH, and 6 (47%) off on average for the rest.", "smiles": "C[Si](O)(O)F + OO >> CO[Si](O)(O)F + O", "free_energy_at_25_C_kJ_per_mol": {"ωB97M-V": -320.6, "PBE0-D3(BJ)": -314.7, "r²SCAN-D4": -318.2, "LC-ωPBE-D3(BJ)": -319.3, "CCSD(T)": -331.5, "ωB97M-V in C-PCM": -322.8}, "energy_without_thermal_terms_by_ωB97M-V_kJ_per_mol": -339.1}, "other_saddles_or_held_points": {"about": "These are the structures' own B3LYP-D4 energies, with no thermal terms, above the reactants' complex. None is on the paths above.", "list": [{"between": ["the reactants' complex", "an adduct"], "is_a_saddle": true, "energy_kJ_per_mol": 45.9, "changing_bonds_ang": ["Si–F 2.29"]}, {"between": ["the reactants' complex", "an adduct"], "is_a_saddle": true, "energy_kJ_per_mol": 118.1, "changing_bonds_ang": ["Si–O 2.72", "O–H 1.46", "F–H 1.00"]}, {"between": ["the products' complex", "an adduct"], "is_a_saddle": true, "energy_kJ_per_mol": 165.3, "changing_bonds_ang": ["Si–C 2.10", "C–O 2.17", "O–O 1.82"]}]}, "starts_in_the_search": 7057, "series": ["Si–CH₃, with OH or F on the centre, in which what changes is the number of F groups on the centre", "Si(OH)₂F–CH₃ with each etchant"], "structures_ang": {"the separate cluster": ["C 1.199 0.832 0.061", "Si -0.300 -0.211 0.174", "O -0.021 -1.671 -0.510", "O -1.580 0.573 -0.477", "F -0.668 -0.489 1.735", "H 2.050 0.339 0.557", "H 1.465 1.008 -0.993", "H 1.029 1.806 0.545", "H -0.723 -2.337 -0.564", "H -2.451 0.149 -0.529"], "the reactants' complex": ["O -1.239 -0.390 -1.386", "Si -1.250 1.085 -0.713", "O -0.543 1.125 0.766", "F -0.287 2.071 -1.584", "C -2.950 1.785 -0.745", "O 1.014 -2.377 1.170", "O 2.322 -1.891 1.543", "F 0.823 -1.858 -1.294", "O -0.863 -0.886 2.446", "O 2.228 0.715 0.901", "O 2.628 -0.023 -1.722", "H -0.417 -0.977 -1.350", "H -0.753 0.392 1.417", "H -3.623 1.181 -0.115", "H -2.951 2.817 -0.360", "H -3.353 1.795 -1.770", "H 0.961 -2.205 0.170", "H 2.262 -0.904 1.378", "H -0.207 -1.492 2.013", "H -1.715 -1.345 2.384", "H 1.275 0.953 0.892", "H 2.441 0.568 -0.053", "H 1.941 -0.739 -1.627", "H 2.255 0.601 -2.362"], "saddle 1": ["O -1.777 -1.434 -1.928", "Si -1.182 -1.379 -0.373", "O -2.080 -0.739 0.903", "F -1.712 -2.964 -0.064", "C 0.639 -1.631 -0.082", "O -0.881 0.598 -0.705", "O -0.429 0.933 -2.030", "F 2.645 1.840 0.392", "O 2.223 0.949 -1.960", "O 0.253 2.050 0.858", "O -0.711 0.592 2.928", "H -1.519 -0.654 -2.450", "H -2.576 -1.418 1.386", "H 1.020 -0.910 0.657", "H 0.858 -2.648 0.274", "H 1.199 -1.466 -1.015", "H 0.575 0.864 -1.984", "H -1.258 0.107 2.265", "H 2.616 0.066 -2.024", "H 2.448 1.275 -1.033", "H 1.282 1.960 0.711", "H -0.306 1.321 0.055", "H 0.023 1.634 1.728", "H -1.349 1.055 3.493"], "intermediate 1": ["O 0.655 -1.498 -0.161", "Si -0.994 -1.226 -0.296", "O -1.864 -0.588 1.026", "F -1.272 -2.797 0.364", "C -1.893 -1.624 -1.889", "O -0.729 0.600 -0.710", "O -0.079 0.854 -1.980", "F 2.620 2.391 0.855", "O 2.446 0.515 -1.021", "O 0.328 2.027 1.232", "O -0.229 0.168 3.127", "H 1.263 -0.776 -0.411", "H -2.114 0.342 0.916", "H -1.845 -0.826 -2.641", "H -1.496 -2.550 -2.335", "H -2.955 -1.814 -1.655", "H 0.881 0.820 -1.745", "H 0.495 -0.460 3.272", "H 3.239 0.348 -1.552", "H 2.678 1.217 -0.369", "H 1.537 2.225 1.050", "H -0.053 1.518 0.443", "H 0.208 1.408 2.002", "H -0.826 -0.275 2.477"], "saddle 2": ["O -0.280 -3.020 -0.124", "Si -0.791 -1.901 1.017", "O 0.313 -1.583 2.211", "F -1.577 -3.111 1.887", "C -2.500 -0.857 1.015", "O 0.948 -0.380 -0.794", "O -0.611 -0.499 0.017", "F 1.745 1.771 0.079", "O 0.128 0.586 -3.110", "O 0.736 3.006 -2.005", "O 1.481 0.888 2.513", "H 0.202 -2.619 -0.862", "H 0.747 -0.696 2.224", "H -2.658 -0.772 2.102", "H -2.645 0.126 0.558", "H -3.201 -1.575 0.563", "H 1.301 0.516 -0.397", "H 1.443 3.488 -2.460", "H 0.291 1.522 -2.823", "H 2.363 0.804 2.905", "H -0.831 0.519 -3.233", "H 1.161 2.618 -1.194", "H 1.630 1.289 1.615", "H 0.604 -0.120 -1.705"], "the products' complex": ["O 0.645 0.378 -2.414", "Si -0.537 -0.605 -1.923", "O -1.835 0.079 -1.260", "F -1.085 -1.312 -3.266", "C -0.635 -2.764 -0.262", "O 1.916 -0.704 0.971", "O 0.117 -1.765 -0.966", "F -1.652 1.231 0.938", "O -0.220 -0.141 2.616", "O 0.043 3.164 0.577", "O 2.015 1.609 -0.539", "H 1.186 0.882 -1.728", "H -1.765 0.548 -0.354", "H 0.069 -3.349 0.345", "H -1.145 -3.434 -0.971", "H -1.380 -2.296 0.399", "H 1.205 -0.499 1.627", "H -0.331 3.777 -0.073", "H 1.430 -1.165 0.257", "H -0.022 0.447 3.360", "H -0.655 2.462 0.709", "H 1.349 2.215 -0.129", "H 2.078 0.844 0.085", "H -0.793 0.399 2.002"]}, "run_times": ["search by a learned potential (OrbMol-v2) plus a model of solvation (24 atoms): 543 s on 32 vCPUs (AMD EPYC).", "convergence of saddles, with the descents to their ends, by B3LYP-D4 in C-PCM water, in PySCF, 7 runs (24 atoms): 41 to 875 s each on 8 vCPUs (AMD EPYC, Intel Xeon).", "relaxation of the lowest candidates by B3LYP-D4 in C-PCM water, in PySCF, 3 runs (24 atoms): 287 to 405 s each on 8 vCPUs (AMD EPYC, Intel Xeon).", "vibrations by B3LYP-D4 in C-PCM water, in PySCF, 5 runs (24 atoms): 447 to 767 s each on 16 vCPUs (AMD EPYC, Intel Xeon).", "def2-TZVPD single points in PySCF, in four functionals in SMD water, and in ωB97M-V also in C-PCM and a vacuum, 11 runs (3 to 24 atoms): 18 to 796 s each on 4 vCPUs (AMD EPYC, Intel Xeon).", "search by a learned potential (OrbMol-v2) plus a model of solvation, 3 runs (3 to 10 atoms): 10 to 195 s each on 4 vCPUs (AMD EPYC).", "relaxation of the lowest candidates by B3LYP-D4 in C-PCM water, in PySCF, 5 runs (3 to 14 atoms): 17 to 152 s each on 4 vCPUs (AMD EPYC).", "vibrations by B3LYP-D4 in C-PCM water, in PySCF, 5 runs (3 to 14 atoms): 7 to 247 s each on 4 vCPUs (AMD EPYC, Intel Xeon).", "search by a learned potential (OrbMol-v2) plus a model of solvation, 2 runs (11 to 14 atoms): 79 to 355 s each on 16 vCPUs (AMD EPYC, Intel Xeon)."]}